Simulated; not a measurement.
{"formula": "LaTe3", "space_group": "Cmcm", "property": "barrier to an atom's migration", "of": {"atom": "La", "mechanism": "vacancy", "path": "the easiest that leads in all three directions"}, "method": {"name": "r²SCAN+rVV10 in a supercell, on paths from nudged elastic bands in the learned potential PET-MAD", "program": "The DFT code, with UPET 0.3.1 and ASE 3.30 for the paths", "known_error": ""}, "notes": ["The barrier is the least energy, above the lowest form of one isolated vacancy, at which the hops that were found join into one network in three directions. The energy to make the vacancy, its binding to other defects, and zero-point motion are left out.", "The supercell has 72 atoms and repeats every 13.2 Å, with the crystal's lattice held. The vacancy is neutral, since the crystal is a metal.", "The potential's own figures and the size corrections come from structures that the learned potential PET-MAD relaxed and DFT didn't. The potential was trained on r²SCAN.", "Each energy has its own size correction, for the strain between the defect and its periodic copies, which the potential finds in a cell of 288 atoms.", "The search follows a limited number of forms and hops, and can miss a lower path.", "Fixed settings of the search for hops, unless a run says otherwise: BFGS relaxes the defect's forms to 0.015 eV/Å or for 150 steps, whichever comes first. Each hop is first relaxed halfway along, in up to 5 of the roomiest ways past the atoms in between. Only hops that may bear on a barrier, and a few more, get a band, by one of those ways. Another way gets one only if its middle lies below that band's top, so a lower way can be missed. A band starts with 5 to 9 images between its ends, and has springs of 1 eV/Å² and the improved tangent. FIRE moves it to 0.3 eV/Å or for 25 steps, and then, with its top image climbing and looser limits for the others, to 0.04 eV/Å or for 80 steps. A band that passes a resting place is split there. A top image that hasn't settled is then moved on its own, by BFGS. A hop is given up if its ends relax to other places, if over 0.12 eV/Å is left on its top image, or if an atom jumps over 2.2 Å between images. In a larger cell BFGS relaxes each form and saddle to 0.01 eV/Å or for 110 steps, with a saddle kept from moving along its unstable mode, or along its band if none is found. It counts as lost there if its fastest atom's distance to one of its 4 nearest neighbours changes by over 0.3 Å. Any band still running 120 minutes into the search is stopped, and so is any relaxation at 180 minutes.", "Fixed settings of the denser bands in PET-MAD: up to 12 hops that still have no saddle, and may decide the easiest path or the barrier that was asked for, get such bands from two starts, and keep the lower. Those have 7 to 35 images between their ends, whatever number the run has set, and springs of 5 eV/Å². FIRE moves them whole for up to 250 steps, and only then do their top images climb, by BFGS. They are given up 220 minutes into the search, and in this potential the search's other two limits on time are 180 minutes longer than usual.", "Fixed settings of DFT's correction of a hop: it takes up to 10 quasi-Newton steps, which start from the potential's force constants and move no atom over 0.2 Å. They end once the next is predicted to change the energy by under 0.02 eV, or 0.06 after the last that is allowed, and that change is added. A saddle whose first forces reach 0.15 eV/Å (rms) is also tested by a step off it, if any step is left.", "The values leave out spin–orbit coupling."], "structure": {"cell": {"a": 4.432, "b": 26.629, "c": 4.384}, "sites": [["La", "4c", 0, 0.1693, 0.25], ["Te", "4c", 0, 0.2956, 0.25], ["Te", "4c", 0, 0.5709, 0.25], ["Te", "4c", 0, 0.9295, 0.25]], "relaxed_in": "r²SCAN+rVV10", "starting_structure": "a calculated one from the Materials Project"}, "values": {"barrier_in_all_three_directions_eV": 5.13, "hops_calculated_in_DFT": [{"between": "two La sites", "length_Å": 10.28, "saddle_above_the_lowest_form_eV": 5.13}, {"between": "two La sites", "length_Å": 9.28, "direction": "in the bc plane", "saddle_above_the_lowest_form_eV": 5.13}], "neighbours_of_the_moving_atom": {"at_the_limiting_saddle": "5 Te at 2.93 to 3.33 Å", "nearest_other_atom_there": "Te at 4.57 Å", "nearest_Te_there_had_they_not_moved": "2.09 to 3.41 Å", "nearest_Te_when_it_is_on_its_lattice_site": "9 at 3.25 to 3.43 Å"}, "size_correction_in_the_barrier_eV": -0.53, "by_the_learned_potential_alone": {"barrier_in_all_three_directions_eV": 4.48, "energies_along_the_limiting_hop_without_size_correction_eV": [0.01, 0.35, 1.71, 3.19, 3.73, 3.89, 3.83, 3.55, 3.09, 2.19, 1.25, 1.13, 1.52, 2.15, 2.05, 1.71, 1.56, 1.5, 1.18, 1.43, 1.3, 1.3, 1.48, 1.24, 2.03, 2.89, 3.33, 3.25, 3.21, 3.65, 4.53, 5.07, 3.96, 2.18, 0.93, 0.19, 0.0], "limiting_hop_bows_by_Å": 2.1}}, "ground_state": {"method": "r²SCAN+rVV10", "program": "dft", "energy_above_hull_meV_per_atom": 0, "magnetic_order": "none"}, "notes_on_the_results": {"notes": ["The path also needs 1 other kind of hop, with a lower saddle, which this calculation left to the potential. The search tries no hop longer than 10.7 Å, and the 5.13 eV hop is nearly that long, so it may have missed a lower path. As the potential relaxes it, the path of the 5.13 eV hop bows 2.1 Å, so there may be other ways between its ends, which weren't followed.", "In the potential, and before any correction for the cell's size, the limiting hop has a resting place on the way, 3.94 eV below the saddle.", "On the potential's vacancy and saddle, r²SCAN+rVV10 found forces of 0.11 eV/Å (rms). Relaxing them in r²SCAN+rVV10 moved atoms by up to 0.12 Å. That took 1 step for the vacancy and 1 step for the saddle.", "Of 8 candidate hops, the potential has a finished band for 6. The search dropped 2 of the 8 beforehand, for lying over about 5 eV halfway or for sliding to another resting place. With no correction for the cell's size, it has the limiting hop's top at 5.07 eV. The lowest hops that this calculation left to the potential are one of 4.38 Å along c, with its top at 2.24 eV; one of 4.43 Å along a, at 2.30 eV; one of 5.31 Å, at 3.35 eV.", "The easiest path, which crosses the crystal along c, takes 2.25 eV, by a calculation that rests partly on structures which only the potential relaxed.", "The potential's own barrier is rough, as any over 3 eV is, since a potential learns few cells that are so squeezed. To the potential this lattice is squeezed, with a mean pressure of 1.0 GPa, which can shift its own values.", "In the supercell the potential has 2.24 eV for the saddle that limits its own easiest path, and on the same structures, with no atom moved, a second potential, PET-OMat, has 2.13 eV."]}, "run_times": {"this_property": ["The learned potential PET-MAD, relaxations and nudged elastic bands for a vacancy's hops, then single points of the smaller cell in PET-OMat (71 atoms, at least 6 paths, minima and saddles relaxed again with 287 atoms): 83 min on 16 vCPUs (AMD EPYC).", "The learned potential PET-MAD, finite-difference Hessian to precondition DFT's steps, 3 runs (71 atoms): 44 to 47 s each on 4 vCPUs (Intel Xeon), summing to 2.3 min.", "r²SCAN+rVV10 single point, 6 runs (71 atoms, 36 k-points): 74 s to 7.3 min each on 16 vCPUs, summing to 21 min.", "Together these used 28 vCPU-hours."]}}